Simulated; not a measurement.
{"material": "amorphous Hf₂Si₂O₅N₂", "defect": "F in place of N", "method": "These results are calculated by density functional theory, in the hybrid HSE06 unless a key names another functional. The film is modelled by 6 periodic cells, with no surface, which were chosen from 12 for a low energy, a wide gap and few dangling bonds. First the learned potential PET-MAD-S 1.6 quenched them from the melt at about 70 K/ps, with springs to keep hot anions from pairing. r²SCAN then aged each by keeping whichever of over 100 local disturbances lowered it, and r²SCAN+rVV10 relaxed it to zero stress. Plain r²SCAN then relaxed its atoms once more. Each site is a random N atom of a cell. The film only relaxes about the defect, and isn't melted or annealed with it, so an impurity that was there during growth may be bonded otherwise. Our plane-wave PAW DFT code relaxed each charge at fixed volume and spin, first in r²SCAN (500 eV) from distorted starts and from the neighbouring charges' structures, and then in HSE06 (450 eV) from the best of those, at Γ. Spin–orbit coupling and zero-point motion are left out. Charged cells have Kumagai and Oba's correction, and vertical levels that of Gake et al., both in our own code, with the film's dielectric constants from perturbation theory in r²SCAN, at Γ in one to three of its cells. A carrier that is trapped away from the defect gets a point charge of its own, even in a neutral cell. Where such a neutral has one pair and no spin, the defect's point charge is shifted by the dipole of the ions' moves. With a distant carrier the correction is rough, and can be off by more than the error stated below.", "known_error": "In our tests, mostly on vacancies, H and main-group guests in oxides and nitrides, a site's thermodynamic level in HSE06 moved by 0.05 eV in VASP at the same structures (root mean square), by 0.2 in a cell four times as large, and by 0.2 with 60% more starts, which moved a mean of six sites by 0.1. Most hardly moved, and a few by 1 eV or more. Those starts moved HSE06's vertical levels by 0.4 eV, and formation energies in both HSE06 and r²SCAN by 0.2, apart from two sites in Si₃N₄. Where we compared them, HSE06's gaps of such cells lay from about 1.5 eV under measured ones (SiO₂ and AlN) to about 1 over (Nb₂O₅), so whether a level near an edge is in a real film's gap isn't settled.", "check_against_measurements": "We found no measured level of an identified defect in an amorphous nitride. In HSE06, eleven vertical levels in amorphous oxides were 0.9 eV from measured absorption, photoemission and detrapping energies (root mean square), which misses our bar of 0.6, though an absorption also has the attraction that these leave out. The error in a change was 1.2 eV, against 2.1 for predicting none. HSE06's thermodynamic levels in two silicate glasses failed against redox potentials in melts: under 80% of pairs were in order, and changes were worse than predicting none. A melt compensates each charge and these cells don't, and the errors follow the defect's charge, by about 1 eV for each unit.", "definitions": "A level is the Fermi level at which two relaxed charges are equal in energy, whatever barrier lies between them. A vertical level keeps the atoms of its first charge, and has no attraction between electron and hole. Each method's edges are its own highest filled and lowest empty levels of the same cell with nothing added. They can be tail states, and they and the film's own traps can lie on the miscoordinated atoms that a fast quench leaves. U is the level at which a charge gains an electron less that at which it loses one. It is given only at sites where every carrier is on or beside the defect, so its mean needn't be the difference of the mean levels. A carrier counts as spread if under about half of it lies in a sphere of 15 atoms' volume. So small a cell can't hold a shallow, hydrogen-like state. A state with no unpaired electron is spin-restricted. Each method has its own state of each charge, which is the lowest that it found before any correction, except that one with a spread carrier has to be 0.7 eV lower to count, and one with a carrier trapped elsewhere 0.5 eV. Charges that weren't tried can be lower, as the film itself can trap further carriers. A bond is any contact within 0.45 Å of the covalent radii's sum that no third atom bridges at over 80°. But two cations, or two anions, that have two N or O neighbours in common count as bonded only if they share a filled orbital near the gap. Formation energies have the Fermi level at the method's own valence edge, and exchange atoms with F₂ molecules and N₂ molecules. They leave out what the glass itself gained, where undoing the defect shows a gain.", "charges_tried": ["+2", "+1", "0", "−1"], "sites": 6, "levels": [{"charges": "+2/+1", "above_valence_edge_in_hse06_ev": {"mean": 3.0, "standard_deviation": 0.38, "sites": 6}, "below_conduction_edge_in_hse06_ev": {"mean": 1.39, "standard_deviation": 0.39, "sites": 6}, "above_valence_edge_by_site_in_hse06_ev": [2.64, 2.63, 3.32, 2.7, 3.5, 3.2], "above_valence_edge_where_all_carriers_are_on_or_beside_the_defect_in_hse06_ev": {"mean": 2.82, "standard_deviation": 0.33, "sites": 4}, "above_valence_edge_in_r2scan_ev": {"mean": 2.29, "standard_deviation": 0.43, "sites": 6}, "notes_on_hse06": ["At 4 of the 6 sites the spin changes on the atoms beside the F, and hardly on the F itself.", "At 2 of the 6 sites a carrier lies mainly on the film's atoms beyond the defect's first neighbours at charge +1, in a trap that the film has anyway or that the defect made."]}, {"charges": "+1/0", "above_valence_edge_in_hse06_ev": {"mean": 2.42, "standard_deviation": 0.88, "sites": 6}, "below_conduction_edge_in_hse06_ev": {"mean": 1.97, "standard_deviation": 0.89, "sites": 6}, "above_valence_edge_by_site_in_hse06_ev": [2.16, 1.9, 3.96, 1.37, 2.62, 2.49], "above_valence_edge_where_all_carriers_are_on_or_beside_the_defect_in_hse06_ev": {"mean": 2.41, "standard_deviation": 1.37, "sites": 3}, "above_valence_edge_in_r2scan_ev": {"mean": 1.82, "standard_deviation": 0.87, "sites": 6}, "notes_on_hse06": ["At 3 of the 6 sites the spin changes on the atoms beside the F, and hardly on the F itself.", "At 1 of the 6 sites a carrier lies mainly on the film's atoms beyond the defect's first neighbours at charge 0, in a trap that the film has anyway or that the defect made.", "At 1 of the 6 sites a carrier lies mainly on the film's atoms beyond the defect's first neighbours at charge +1, in a trap that the film has anyway or that the defect made.", "At 1 of the 6 sites a carrier lies mainly on the film's atoms beyond the defect's first neighbours at charge +1 and 0, in a trap that the film has anyway or that the defect made."]}, {"charges": "0/−1", "above_valence_edge_in_hse06_ev": {"mean": 4.03, "standard_deviation": 0.27, "sites": 6}, "below_conduction_edge_in_hse06_ev": {"mean": 0.36, "standard_deviation": 0.28, "sites": 6}, "above_valence_edge_by_site_in_hse06_ev": [3.83, 3.93, 3.79, 3.91, 4.44, 4.28], "above_valence_edge_where_all_carriers_are_on_or_beside_the_defect_in_hse06_ev": {"mean": 4.09, "standard_deviation": 0.3, "sites": 3}, "above_valence_edge_in_r2scan_ev": {"mean": 3.34, "standard_deviation": 0.27, "sites": 6}, "notes_on_hse06": ["At 3 of the 6 sites the spin changes on the atoms beside the F, and hardly on the F itself.", "At 2 of the 6 sites a carrier lies mainly on the film's atoms beyond the defect's first neighbours at charge 0 and −1, in a trap that the film has anyway or that the defect made.", "At 1 of the 6 sites a carrier lies mainly on the film's atoms beyond the defect's first neighbours at charge −1, in a trap that the film has anyway or that the defect made.", "At 1 of the 6 sites it lies above the conduction edge, so charge −1 is at best metastable."]}, {"charges": "+2/0", "above_valence_edge_in_hse06_ev": {"mean": 2.71, "standard_deviation": 0.59, "sites": 6}, "below_conduction_edge_in_hse06_ev": {"mean": 1.68, "standard_deviation": 0.6, "sites": 6}, "above_valence_edge_by_site_in_hse06_ev": [2.4, 2.27, 3.64, 2.04, 3.06, 2.84], "above_valence_edge_where_all_carriers_are_on_or_beside_the_defect_in_hse06_ev": {"mean": 2.75, "standard_deviation": 0.74, "sites": 4}, "above_valence_edge_in_r2scan_ev": {"mean": 2.06, "standard_deviation": 0.6, "sites": 6}, "notes_on_hse06": ["At 2 of the 6 sites a carrier lies mainly on the film's atoms beyond the defect's first neighbours at charge 0, in a trap that the film has anyway or that the defect made."]}, {"charges": "+1/−1", "above_valence_edge_in_hse06_ev": {"mean": 3.22, "standard_deviation": 0.46, "sites": 6}, "below_conduction_edge_in_hse06_ev": {"mean": 1.16, "standard_deviation": 0.47, "sites": 6}, "above_valence_edge_by_site_in_hse06_ev": [2.99, 2.92, 3.88, 2.64, 3.53, 3.39], "above_valence_edge_where_all_carriers_are_on_or_beside_the_defect_in_hse06_ev": {"mean": 2.78, "standard_deviation": 0.2, "sites": 2}, "above_valence_edge_in_r2scan_ev": {"mean": 2.58, "standard_deviation": 0.45, "sites": 6}, "notes_on_hse06": ["At 2 of the 6 sites a carrier lies mainly on the film's atoms beyond the defect's first neighbours at charge −1, in a trap that the film has anyway or that the defect made.", "At 1 of the 6 sites a carrier lies mainly on the film's atoms beyond the defect's first neighbours at charge +1, in a trap that the film has anyway or that the defect made.", "At 1 of the 6 sites neither charge is the lowest anywhere in the gap.", "At 1 of the 6 sites a carrier lies mainly on the film's atoms beyond the defect's first neighbours at charge +1 and −1, in a trap that the film has anyway or that the defect made."]}], "vertical_levels": [{"from_charge": "+2", "to_charge": "+1", "above_valence_edge_in_hse06_ev": {"mean": 4.06, "sites": 1}, "below_conduction_edge_in_hse06_ev": {"mean": 0.58, "sites": 1}, "above_valence_edge_by_site_in_hse06_ev": [4.06, null, null, null, null, null], "notes_on_hse06": ["At 5 of the 6 sites there is no value, as a carrier lay away from the defect, the orbital nearest the gap wasn't the defect's, the changed state wasn't found on it, or a calculation failed. Any mean leaves such sites out."]}, {"from_charge": "+1", "to_charge": "+2", "above_valence_edge_in_hse06_ev": {"mean": 0.88, "standard_deviation": 1.03, "sites": 3}, "below_conduction_edge_in_hse06_ev": {"mean": 3.49, "standard_deviation": 1.08, "sites": 3}, "above_valence_edge_by_site_in_hse06_ev": [0.47, 0.1, 2.05, null, null, null], "notes_on_hse06": ["At 3 of the 6 sites there is no value, as a carrier lay away from the defect, the orbital nearest the gap wasn't the defect's, the changed state wasn't found on it, or a calculation failed. Any mean leaves such sites out."]}, {"from_charge": "+1", "to_charge": "0", "above_valence_edge_in_hse06_ev": {"mean": 3.15, "standard_deviation": 0.1, "sites": 2}, "below_conduction_edge_in_hse06_ev": {"mean": 1.09, "standard_deviation": 0.19, "sites": 2}, "above_valence_edge_by_site_in_hse06_ev": [null, 3.22, null, 3.08, null, null], "notes_on_hse06": ["At 4 of the 6 sites there is no value, as a carrier lay away from the defect, the orbital nearest the gap wasn't the defect's, the changed state wasn't found on it, or a calculation failed. Any mean leaves such sites out."]}, {"from_charge": "−1", "to_charge": "0", "above_valence_edge_in_hse06_ev": {"mean": 2.88, "standard_deviation": 0.25, "sites": 3}, "below_conduction_edge_in_hse06_ev": {"mean": 1.49, "standard_deviation": 0.48, "sites": 3}, "above_valence_edge_by_site_in_hse06_ev": [null, 3.08, null, 2.97, 2.6, null], "notes_on_hse06": ["At 3 of the 6 sites there is no value, as a carrier lay away from the defect, the orbital nearest the gap wasn't the defect's, the changed state wasn't found on it, or a calculation failed. Any mean leaves such sites out."]}], "u_by_charge_in_hse06_ev": {"+1": {"mean": -0.47, "standard_deviation": 1.01, "sites": 3}, "0": {"mean": 2.28, "standard_deviation": 0.36, "sites": 2}}, "states_in_hse06": [{"charge": "+2", "sites_where_it_is_the_lowest_of_the_charges_tried_somewhere_in_the_gap": 6, "sites_by_unpaired_electrons": {"0": 6}, "bonds_of_the_added_F": {"Hf": {"mean_number": 1.7, "mean_length_angstrom": 2.3}, "Si": {"mean_number": 0.8, "mean_length_angstrom": 1.71}}, "formation_energy_in_hse06_ev": {"mean": -6.55, "standard_deviation": 1.23, "sites": 6}, "formation_energy_in_r2scan_ev": {"mean": -5.27, "standard_deviation": 1.26, "sites": 6}}, {"charge": "+1", "sites_by_where_its_carriers_lie": {"on or beside the defect": 4, "some trapped elsewhere in the film": 2}, "sites_where_it_is_the_lowest_of_the_charges_tried_somewhere_in_the_gap": 1, "sites_by_unpaired_electrons": {"1": 6}, "sites_by_element_with_most_spin": {"Si": 3, "Hf": 3}, "the_guests_spin_and_bonds_are_of": "the 4 of these sites with no carrier elsewhere", "spin_on_the_added_F_where_the_state_has_unpaired_electrons": {"mean": 0.07, "standard_deviation": 0.01, "sites": 4}, "bonds_of_the_added_F": {"Hf": {"mean_number": 2.0, "mean_length_angstrom": 2.16}, "Si": {"mean_number": 0.2, "mean_length_angstrom": 1.63}}, "formation_energy_in_hse06_ev": {"mean": -3.55, "standard_deviation": 0.92, "sites": 6}, "formation_energy_in_r2scan_ev": {"mean": -2.98, "standard_deviation": 0.9, "sites": 6}}, {"charge": "0", "sites_by_where_its_carriers_lie": {"on or beside the defect": 4, "some trapped elsewhere in the film": 2}, "sites_where_it_is_the_lowest_of_the_charges_tried_somewhere_in_the_gap": 5, "sites_by_unpaired_electrons": {"0": 6}, "the_guests_spin_and_bonds_are_of": "the 4 of these sites with no carrier elsewhere", "bonds_of_the_added_F": {"Hf": {"mean_number": 1.5, "mean_length_angstrom": 2.1}, "Si": {"mean_number": 0.2, "mean_length_angstrom": 1.62}}, "formation_energy_in_hse06_ev": {"mean": -1.13, "standard_deviation": 0.74, "sites": 6}, "formation_energy_in_r2scan_ev": {"mean": -1.15, "standard_deviation": 0.72, "sites": 6}}, {"charge": "−1", "sites_by_where_its_carriers_lie": {"some trapped elsewhere in the film": 3, "on or beside the defect": 3}, "sites_where_it_is_the_lowest_of_the_charges_tried_somewhere_in_the_gap": 5, "sites_by_unpaired_electrons": {"1": 6}, "sites_by_element_with_most_spin": {"Hf": 6}, "the_guests_spin_and_bonds_are_of": "the 3 of these sites with no carrier elsewhere", "spin_on_the_added_F_where_the_state_has_unpaired_electrons": {"mean": 0.03, "standard_deviation": 0.01, "sites": 3}, "bonds_of_the_added_F": {"Hf": {"mean_number": 1.3, "mean_length_angstrom": 2.14}, "Si": {"mean_number": 0.7, "mean_length_angstrom": 1.71}}, "formation_energy_in_hse06_ev": {"mean": 2.89, "standard_deviation": 0.65, "sites": 6}, "formation_energy_in_r2scan_ev": {"mean": 2.19, "standard_deviation": 0.64, "sites": 6}}], "film": {"cells": 6, "atoms_in_a_cell": {"Hf": 20, "N": 20, "O": 50, "Si": 20}, "atoms_of_all_its_cells_by_number_of_bonds_in_r2scan": {"Hf": {"4": 2, "5": 24, "6": 61, "7": 29, "8": 3, "9": 1}, "N": {"3": 69, "4": 50, "5": 1}, "O": {"2": 114, "3": 172, "4": 14}, "Si": {"4": 116, "5": 4}}, "density_in_r2scan_rvv10_g_per_cm3": 6.23, "static_dielectric_constant_in_r2scan": 11.96, "electronic_dielectric_constant_in_r2scan": 3.82, "gap_in_hse06_ev": 4.39, "gap_in_r2scan_ev": 3.43, "cells_found_to_trap_one_hole_stably_with_nothing_added_in_hse06": "6 of 6", "level_of_that_hole_above_valence_edge_in_hse06_ev": {"mean": 0.72, "standard_deviation": 0.17, "sites": 6}, "cells_found_to_trap_one_electron_stably_with_nothing_added_in_hse06": "6 of 6", "level_of_that_electron_above_valence_edge_in_hse06_ev": {"mean": 3.81, "standard_deviation": 0.25, "sites": 6}}, "run_times": ["a batch of r²SCAN relaxations in our DFT code, 126 runs (110 atoms): 11 to 1,932 s each on 16 vCPUs (AMD EPYC, Intel Xeon).", "a batch of HSE06 relaxations in our DFT code, 41 runs (2 to 110 atoms): 12 to 975 s each on 16 vCPUs (AMD EPYC).", "a batch of HSE06 single points in our DFT code, 5 runs (110 atoms): 47 to 216 s each on 16 vCPUs (AMD EPYC)."]}